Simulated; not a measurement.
{"formula": "Hf2Pd", "space_group": "I4/mmm", "property": "core-level shift in X-ray photoemission", "of": {"line": "Pd 3d", "reference": "palladium, in space group 225"}, "method": {"name": "r²SCAN without spin–orbit coupling, with a core electron lifted to the Fermi level on one atom in a supercell of 27 atoms, and the valence electrons relaxed (ΔSCF). Our own script subtracts the reference crystal's result", "program": "VASP 6.6.1", "known_error": "In our tests on 43 lines of metals it missed the measured shifts by 0.3 eV on average, and Pd's and Pt's in intermetallics were about 0.6 too high."}, "notes": ["A positive shift is a higher binding energy than the reference's. The initial-state part is from the level's depth in the ground state, and the screening part is positive where the hole is screened less well than in the reference. Satellites, vibrations and surfaces are left out.", "The level's depth is from the crystal's own cell, and the screening part from two runs of the supercell with the same settings, with the hole and without. There the hole's atom is a species of its own, and the others may have softer PAW files.", "The reference was calculated at its measured structure."], "values": {"binding_energy_from_the_fermi_level_eV": 336.81, "binding_energy_shift_eV": 1.73, "initial_state_part_eV": 1.26, "screening_part_eV": 0.47, "counted_from": "the Fermi level", "reference_counted_from": "the Fermi level"}, "structure": {"cell": {"a": 3.268, "c": 10.824}, "sites": [["Hf", "4e", 0, 0, 0.3419], ["Pd", "2a", 0, 0, 0]], "relaxed_in": "r²SCAN", "starting_structure": "a measured one from the Crystallography Open Database"}, "ground_state": {"method": "r²SCAN", "program": "our DFT code", "energy_above_hull_meV_per_atom": 0, "magnetic_order": "none"}, "run_times": {"this_property": ["VASP, r²SCAN ground state with its core levels, 2 runs: 15 s (1 atom, 24×24×24 k-mesh) and 2.2 min (3 atoms, 3,888 k-points) on 16 vCPUs (AMD EPYC).", "VASP, r²SCAN ΔSCF core-level binding energy from a ground state and a core-hole run, 2 runs (27 atoms): 4.9 min (4×4×4 k-mesh) and 7.2 min (75 k-points) on 16 vCPUs (AMD EPYC).", "Together these used 3.9 vCPU-hours.", "Its runs, timed or not, include those on its reference."]}}